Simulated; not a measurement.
{"material": "amorphous Hf₆₅Ba₃₅ oxide", "nominal_atomic_percent": {"Ba": 13.21, "Hf": 24.53, "O": 62.26}, "how_its_cells_were_made": "The learned potential PET-MAD-S 1.6 cooled 6 melts of about 98 atoms (starting temperature 4400 to 4500 K) at 97 to 99 K/ps, with its pressure corrected to DFT's, to 45% of their starting temperature, and then to 300 K in a few ps. VASP, in r²SCAN+rVV10 without spin, then relaxed each glass's atoms and volume at 0 K. Springs kept the hot anions from pairing. So fast a quench leaves more disorder than a real glass has, and the composition may really crystallise or unmix.", "cell": "Number 6 of 6. One cell's values scatter about the glass's.", "atoms_in_the_cell": {"Ba": 13, "Hf": 24, "O": 61}, "structure": {"method": "A learned potential's quench, last relaxed in r²SCAN+rVV10 by our DFT code.", "cubic_cell_side_angstrom": 11.453, "positions_angstrom": {"Ba": [[4.63, 0.16, 10.73], [7.29, 6.8, 0.42], [10.74, 7.78, 11.29], [10.6, 6.9, 4.15], [1.31, 10.46, 9.3], [2.49, 8.6, 6.21], [8.21, 4.29, 5.32], [7.22, 9.21, 5.23], [4.47, 6.43, 3.51], [5.02, 2.66, 4.58], [1.97, 1.19, 2.03], [7.02, 3.1, 9.7], [3.35, 6.39, 10.47]], "Hf": [[3.26, 3.25, 7.76], [10.81, 10.57, 5.42], [4.19, 10.28, 3.51], [8.42, 10.46, 10.58], [6.75, 10.11, 1.63], [9.59, 8.91, 7.93], [0.8, 5.97, 8.09], [7.69, 1.62, 1.94], [10.33, 1.49, 10.73], [9.99, 10.3, 2.26], [4.74, 11.32, 7.1], [2.05, 8.64, 1.7], [9.07, 5.99, 8.66], [2.0, 0.89, 5.66], [10.76, 2.29, 3.82], [9.99, 4.42, 0.84], [1.66, 4.87, 1.85], [7.83, 0.5, 7.58], [1.51, 2.83, 10.28], [10.75, 2.66, 7.26], [1.45, 4.28, 5.22], [4.71, 3.67, 1.19], [5.78, 5.83, 7.43], [6.21, 8.6, 8.98]], "O": [[3.26, 4.42, 5.98], [10.46, 4.57, 7.99], [2.21, 7.24, 8.37], [6.44, 9.41, 11.04], [8.74, 2.26, 7.11], [11.05, 3.37, 10.78], [1.27, 10.62, 4.92], [8.78, 2.37, 3.51], [7.51, 5.02, 7.85], [11.35, 9.32, 6.92], [8.9, 2.57, 0.6], [8.64, 9.21, 1.0], [11.27, 1.64, 8.86], [0.8, 6.01, 6.16], [10.18, 9.81, 9.69], [7.24, 0.31, 0.34], [8.99, 5.28, 10.61], [1.38, 2.78, 6.83], [6.04, 0.91, 8.48], [11.35, 3.38, 2.2], [0.9, 1.07, 11.15], [3.08, 10.37, 1.7], [9.03, 7.3, 6.82], [2.6, 6.63, 1.58], [1.25, 5.5, 3.66], [3.4, 0.6, 4.18], [1.84, 8.63, 11.19], [6.56, 0.22, 6.07], [5.24, 5.47, 0.94], [0.21, 5.57, 0.67], [5.84, 8.84, 2.89], [9.96, 11.34, 0.46], [9.12, 10.58, 6.65], [6.25, 2.92, 2.31], [11.09, 1.12, 5.78], [10.8, 7.16, 8.8], [3.91, 1.72, 6.59], [1.86, 4.43, 8.97], [0.11, 8.93, 2.08], [9.8, 9.39, 4.13], [2.63, 11.1, 7.16], [8.73, 0.83, 9.6], [5.49, 0.02, 2.37], [3.05, 8.55, 3.58], [5.65, 6.78, 9.5], [10.75, 3.76, 5.28], [4.72, 9.93, 8.62], [4.8, 4.33, 8.37], [2.91, 1.89, 9.24], [5.14, 2.52, 11.16], [7.71, 10.04, 8.6], [9.14, 5.67, 2.14], [8.27, 7.75, 9.42], [4.66, 9.98, 5.49], [1.42, 2.43, 4.24], [6.0, 7.83, 7.12], [8.13, 11.14, 2.76], [5.93, 5.34, 5.51], [2.57, 3.64, 0.35], [3.43, 3.9, 2.77], [10.94, 0.37, 3.16]]}}, "density": {"method": "The volume that VASP's r²SCAN+rVV10 gave after the learned potential's quench.", "known_error": "It was 4% from the measured density (root mean square) in 45 oxide glasses and dense films.", "g_per_cm3": 7.79}, "thermal_conductivity": {"method": "Calculated by the harmonic theory of Allen and Feldman, in r²SCAN+rVV10 without spin, by our plane-wave PAW DFT code. That relaxed the cell's atoms again at its volume, to 0.003 eV/Å, and found its force constants by perturbation theory, at 500 eV and Γ. They were interpolated to 4×4×4 wavevectors, with the long-ranged forces of the Born charges. A mode's diffusivity sums its couplings to the others by the heat flux, and we gave that sum's delta function a Gaussian's standard deviation of 0.95 meV, which is four spacings of the lower half of the modes. The modes have Bose–Einstein statistics, and the structure is frozen at every temperature. Anharmonicity, the long free paths of sound waves, any electrons' heat and a film's interfaces are left out.", "known_error": "It usually reads low, and it failed its check on films. For about 55 bulk oxide glasses at room temperature, it gave a median 0.8 of the measured value, and 0.65 to 1.1 for eight in ten. About a quarter of those were measured as diffusivities, which we multiplied by our own heat capacities. For 19 oxide and nitride films the median was 0.8 too, but that range was 0.5 to 1.6, and it predicted the changes between one laboratory's films no better than assuming none. In–Zn and In–Ga–Zn oxides read 0.45 to 0.75, and no oxide of Hf or Zr could be checked. Other temperatures are nearly unchecked, and the cold values can be much lower still, as Si₃N₄'s was at 100 K.", "at_300_k_w_per_m_k": 0.609, "along_x_y_and_z_at_300_k_w_per_m_k": [0.601, 0.61, 0.617], "by_temperature_w_per_m_k": {"100 K": 0.332, "150 K": 0.437, "200 K": 0.515, "250 K": 0.57, "300 K": 0.609, "400 K": 0.656, "500 K": 0.682, "600 K": 0.698}}, "dielectric_response": {"method": "Perturbation theory in r²SCAN+rVV10 by our DFT code, on a shifted 2×2×2 mesh, with the ions' part from the harmonic modes at Γ. One soft mode can dominate that part in a cell.", "known_error": "These weren't themselves checked against measurements. In 356 oxide cells both constants were a median 2% above those of a method in VASP, whose static constant erred by about 25% against measured oxides. That one was 1.6 to 1.8 times too high for five of nine films with much La or Zr, and only 0.4 to 0.6 of the four highest measured constants, those of Nb₂O₅, SrTa₂O₆, LaLuO₃ and a bismuth borate.", "electronic_dielectric_constant": 3.89, "static_dielectric_constant": 19.4, "mean_born_charges_e": {"Ba": 2.79, "Hf": 4.67, "O": -2.43}}, "run_times": ["r²SCAN+rVV10 relaxation, perturbation theory with a field and Allen–Feldman sums in our DFT code (98 atoms): 895 s on 16 vCPUs (AMD EPYC)."]}